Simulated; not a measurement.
{"formula": "Rb2Sc2SnS6", "space_group": "C2/m", "property": "electric field gradients and quadrupole couplings", "method": {"name": "r²SCAN+rVV10", "program": "dft", "known_error": "In our tests on 74 crystals, 83 quadrupole couplings of various elements lay typically 10% from the measured ones, and within 25% four times in five, though small ones can be far off."}, "notes": ["The gradients are for atoms at rest. Vzz is the tensor's principal value of largest size. A coupling is the size of eQVzz/h, for the isotope's tabulated quadrupole moment Q (Stone, IAEA, INDC(NDS)-0833, 2021). A site's number counts its element's sites in the structure's order.", "Spin–orbit coupling is left out, which can move the gradients at and beside Sn. In our tests it moved some heavy elements' by next to nothing, and Bi's in Bi₂Se₃ by over half.", "The remaining notes are on the crystal's structure and ground state.", "The gap in r²SCAN+rVV10 is typically 20 to 30% too narrow, by our tests."], "structure": {"cell": {"a": 6.499, "b": 11.272, "c": 8.089, "beta": 105.87}, "sites": [["Rb", "4g", 0, 0.1683, 0], ["Sc", "4h", 0, 0.3327, 0.5], ["Sn", "2c", 0, 0, 0.5], ["S", "4i", 0.2678, 0, 0.3182], ["S", "8j", 0.2282, 0.1646, 0.6829]], "relaxed_in": "r²SCAN+rVV10", "starting_structure": "a calculated one from the Alexandria database"}, "values": {"sites": {"Rb": {"Vzz_1e21_V_per_m2": -7.37, "asymmetry": 0.04, "isotope": "87Rb", "quadrupole_coupling_size_MHz": 23.8, "highest_NQR_line_MHz": 11.9}, "Sc": {"Vzz_1e21_V_per_m2": 0.49, "asymmetry": 0.1, "Vzz_axis": "at 61° to its shortest bond (to S)", "isotope": "45Sc", "quadrupole_coupling_size_MHz": 2.59, "highest_NQR_line_MHz": 0.555}, "Sn": {"Vzz_1e21_V_per_m2": -1.75, "asymmetry": 0.45}, "S1": {"Vzz_1e21_V_per_m2": 7.92, "asymmetry": 0.09, "isotope": "33S", "quadrupole_coupling_size_MHz": 13.3, "highest_NQR_line_MHz": 6.66}, "S2": {"Vzz_1e21_V_per_m2": 7.26, "asymmetry": 0.09, "isotope": "33S", "quadrupole_coupling_size_MHz": 12.2, "highest_NQR_line_MHz": 6.1}}}, "ground_state": {"method": "r²SCAN+rVV10", "program": "dft", "energy_above_hull_meV_per_atom": 13, "magnetic_order": "none"}, "run_times": {"this_property": ["r²SCAN+rVV10 single point with electric field gradients (11 atoms, 180 k-points): 14 s on 16 vCPUs (Intel Xeon)."]}}